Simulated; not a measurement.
{"formula": "Eu3AuO6", "space_group": "P-1", "property": "dielectric response", "method": {"name": "PBEsol+U (U = 8.8 eV on Eu) perturbation theory, at 0 K, in its magnetic order", "program": "dft", "known_error": "In our tests of PBEsol on magnetic insulators, nearly all with a U, the electronic permittivity was typically 17% above the measured one (17 crystals, whose mean errors ran from 5 to 40%), and the static one typically 15% off, mostly too high, and at worst by about 43% (19, many measured at room temperature)."}, "notes": ["The indices and the reflectance, at normal incidence, hold well below the gap and above the vibrations, and the polarisability is by Clausius and Mossotti's relation. A single permittivity is a mean over directions, and the single index and the reflectance follow from the mean electronic permittivity. The principal indices are listed lowest first, and the birefringence is their spread.", "Tensors have x along a and y in the plane of a and b, and a Born tensor is that of the atom at its site's listed position, with a row for each direction of the field. An element's sites are numbered in the structure's order.", "The listed frequencies are harmonic, at Γ and transverse, with each degenerate set given once. Stability away from Γ wasn't calculated.", "The values leave out spin–orbit coupling.", "The remaining notes are on the crystal's structure and ground state.", "r²SCAN puts Eu's filled 4f levels too high, which narrows the gap of a compound of divalent Eu or closes it, and its volume can be 5% too small. It also binds trivalent Eu too weakly, by about 0.6 eV for each Eu atom beyond its usual error, in our test against measurement.", "Beside the open 4f shell of trivalent Ce, Eu or Yb, the gap in r²SCAN usually opens at the 4f levels, and was 4 to 8 times too narrow in our tests on five oxides.", "r²SCAN can choose the wrong magnetic order, or give one to a crystal that really has none."], "caution": "The crystal's structure or ground state is in some doubt; see the notes after the results.", "structure": {"cell": {"a": 3.732, "b": 5.598, "c": 7.016, "alpha": 91.1, "beta": 103.29, "gamma": 90.82}, "sites": [["Eu", "1a", 0, 0, 0], ["Eu", "2i", 0.3867, 0.4741, 0.7313], ["Au", "1b", 0, 0, 0.5], ["O", "2i", 0.1269, 0.7884, 0.2943], ["O", "2i", 0.16, 0.2976, 0.3833], ["O", "2i", 0.4859, 0.7456, 0.9801]], "relaxed_in": "r²SCAN", "starting_structure": "a measured one from the Crystallography Open Database"}, "values": {"static_permittivity": 16.8, "electronic_permittivity": 5.28, "ionic_permittivity": 11.5, "refractive_index": 2.3, "principal_refractive_indices": [2.119, 2.317, 2.447], "birefringence": 0.328, "reflectance_below_the_gap": 0.155, "electronic_polarisability_Å3_per_formula_unit": 19.7, "static_permittivity_tensor": [[13.1, 0.2, -0.9], [0.2, 18.4, 3.3], [-0.9, 3.3, 18.9]], "electronic_permittivity_tensor": [[4.83, 0.13, -0.43], [0.13, 5.97, -0.03], [-0.43, -0.03, 5.05]], "born_charges_e": [{"site": "Eu1", "mean": 4.08, "tensor": [[4.44, 0.22, -0.42], [0.01, 3.57, -0.37], [-0.03, -0.68, 4.22]]}, {"site": "Eu2", "mean": 4.09, "tensor": [[3.68, -0.04, 0.12], [0.06, 4.64, 0], [0.03, 0.24, 3.95]]}, {"site": "Au", "mean": 1.74, "tensor": [[0.92, 0.13, -0.97], [0.13, 2.74, 0.24], [-1.1, 0.36, 1.56]]}, {"site": "O1", "mean": -2.19, "tensor": [[-1.99, 0.21, 0.36], [0.37, -2.38, -0.41], [0.4, -0.29, -2.2]]}, {"site": "O2", "mean": -2.14, "tensor": [[-1.94, -0.39, 0.04], [-0.57, -2.67, 0.63], [0.1, 0.42, -1.81]]}, {"site": "O3", "mean": -2.66, "tensor": [[-2.43, 0.05, 0.18], [0.07, -2.74, -0.16], [0.03, -0.21, -2.82]]}], "infrared_active_frequencies_cm-1": [71, 98, 119, 130, 149, 201, 279, 302, 313, 353, 370, 400, 452, 551, 620], "permittivity_that_each_adds": [2.78, 0.55, 0.55, 0.58, 0.68, 0.16, 0.98, 1.38, 1.61, 0.33, 0.17, 0.54, 0.7, 0.4, 0.13], "other_optical_frequencies_cm-1": [110, 123, 184, 228, 279, 336, 354, 386, 407, 555, 584, 630], "highest_polar_longitudinal_frequency_cm-1": 662}, "ground_state": {"method": "r²SCAN", "program": "dft", "energy_above_hull_meV_per_atom": 0, "magnetic_order": "ferromagnetic"}, "notes_on_the_results": {"notes": ["In r²SCAN the gap is under 0.3 eV, so the crystal was relaxed again in PBEsol+U, with a U of 8.8 eV on Eu. These results are for that crystal, and the structure that is given is the one from which it began. The new cell is 1.5% smaller, and its gap on the k-mesh is 1.86 eV.", "Of the 11.5 that the ions add to the mean permittivity, 2.78 comes from the vibration at 71 cm⁻¹ (kinetic energy 71% Eu, 16% Au and 13% O), 1.61 from that at 313 cm⁻¹ (91% O) and 1.38 from that at 302 cm⁻¹ (90% O). The polar vibrations' mean frequency, weighted by what each adds and taken over inverse squares, is 123 cm⁻¹.", "The lowest optical vibration's kinetic energy is 71% Eu, 16% Au and 13% O, and the highest one's 100% O.", "The structure's symmetry forbids piezoelectricity.", "The remaining notes are on the crystal's structure and ground state.", "Its Eu has a moment of about 6 μB, which marks it as trivalent, or nearly so. The real trivalent ion has no moment in its ground state, since its orbital moment, which is left out here, cancels its spin. r²SCAN also puts its one empty majority-spin 4f level at or just above the Fermi level, which closes any real gap or makes it far too narrow."]}, "run_times": {"this_property": ["PBEsol+U single point, 4 runs (10 atoms, spin-polarised): from 5 s (40 k-points, light settings) to 20 s (72 k-points) on 4 vCPUs, summing to 57 s.", "PBEsol+U single point (10 atoms, 300 k-points, spin-polarised): 18 s on 16 vCPUs (AMD EPYC).", "PBEsol+U search for the lowest filling of the orbitals, 2 runs (10 atoms, 16 k-points, spin-polarised, light settings): 5 to 51 s each on 4 vCPUs.", "PBEsol+U relaxation (10 atoms, 72 k-points, spin-polarised, 6 steps): 12 s on 16 vCPUs (Intel Xeon).", "PBEsol+U single point with band energies, 2 runs (10 atoms, 300 k-points, spin-polarised): 13 s (bands at 21 k-points) and 21 s (bands at 197 k-points) on 16 vCPUs (AMD EPYC).", "PBEsol+U DFPT Γ-point phonons, permittivity and Born charges with their ground state (10 atoms, 108 k-points, 648-point k-mesh for the field's response in a reduced basis, spin-polarised): 10 min on 32 vCPUs (AMD EPYC).", "Together these used 5.9 vCPU-hours."]}}